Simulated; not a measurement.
{"formula": "AgPbAsS3", "space_group": "P2_1/c", "property": "point defect", "of": {"defect": "interstitial H"}, "method": {"name": "HSE06 supercell at one k-point, with the atoms held where r²SCAN left them after a search in PBEsol, and corrected for its size", "program": "VASP 6.6.1, with our DFT code for the band gap and the permittivities, and pydefect 0.10.1 for the correction", "known_error": "Hydrogen's levels were 0.09 eV from measured ones on average in eight semiconductors."}, "notes": ["Charges from +1 to −1 were calculated, in a supercell of 48 atoms whose images lie 9.6 Å apart. There, at one mean-value k-point, away from Γ, VASP relaxed twelve defect structures with PBEsol, and then, with r²SCAN, the best at each charge that the defect held. A relaxation stops, often at its first step in the second functional, once it is predicted to gain under 4 meV more in the first or 8 meV in the second, and that gain is counted. One that runs out of steps may have up to 50 meV left. The size correction (after Kumagai and Oba) uses a static permittivity of 19 to 32 by axis.", "Only its likeliest places were calculated, so a lower one may have been missed. Only the nearest neighbours are listed, so longer bonds may be left out.", "The remaining notes are on the crystal's structure and ground state.", "r²SCAN puts Cu's and Ag's filled d levels too high, so such a compound's gap is typically 0.6 to 1.1 eV too narrow, and can close.", "With spin–orbit coupling a gap in r²SCAN is usually too narrow, so it needn't be nearer the real one than the gap without."], "caution": "The crystal's structure or ground state is in some doubt; see the notes after the results.", "structure": {"cell": {"a": 6.045, "b": 12.667, "c": 7.417, "beta": 90.12}, "sites": [["Ag", "4e", 0.1931, 0.2367, 0.3909], ["Pb", "4e", 0.2581, 0.5877, 0.3393], ["As", "4e", 0.2729, 0.5937, 0.8488], ["S", "4e", 0.0958, 0.1277, 0.6556], ["S", "4e", 0.2794, 0.0497, 0.1636], ["S", "4e", 0.381, 0.7159, 0.6434]], "relaxed_in": "r²SCAN", "starting_structure": "a measured one from the Crystallography Open Database"}, "values": {"host_band_gap_eV": 2.09, "stable_charges": [1, -1], "transition_levels": [{"charges": "+1/-1", "above_valence_band_eV": 1.46, "below_conduction_band_eV": 0.63}]}, "ground_state": {"method": "r²SCAN", "program": "our DFT code", "energy_above_hull_meV_per_atom": 0, "magnetic_order": "none"}, "notes_on_the_results": {"notes": ["VASP then ran HSE06 on three of the defect's structures and on the perfect cell, with the atoms held. Those are the states that were stable in r²SCAN or might become so, and the hybrid hasn't tested any other charge. The valence-band top is the perfect cell's highest level, moved by r²SCAN's step from its k-point to the true top, and the gap of 2.1 eV is HSE06's by our DFT code. These values leave out spin–orbit coupling, which narrows the ground state's gap by 0.20 eV.", "As the Fermi level rises through the gap, the defect's charge goes from +1 to −1. (+1/−1) lies 1.46 eV above the valence-band top and 0.63 eV below the conduction-band bottom. It takes more than one electron at once (negative U), and there the charge 0 lies 0.32 eV higher.", "Counting from the valence-band top, the study from r²SCAN's energies, in the same gap, has (+1/−1) at 1.34 eV.", "At a charge of +1, it has 1 S at 1.36 Å. At a charge of −1, it has 1 As at 1.54 Å.", "The remaining notes are on the crystal's structure and ground state.", "The ground state's band edges weren't searched for again with spin–orbit coupling, so its gap with that may be too wide."]}, "run_times": {"this_property": ["Our DFT code, r²SCAN single point (24 atoms, 18 k-points): 18 s on 4 vCPUs (Intel Xeon).", "Our DFT code, HSE06 single point with band energies (24 atoms, 18 k-points, bands at 3 k-points): 1.7 min on 32 vCPUs (Intel Xeon).", "Our DFT code, r²SCAN single point with band energies (24 atoms, 32 k-points, bands at 4 k-points): 9 s on 16 vCPUs (Intel Xeon).", "Our DFT code, r²SCAN DFPT Γ-point phonons, permittivity and Born charges with their ground state (24 atoms, 36 k-points, further k-points of its own for the field's response): 3.0 min on 16 vCPUs (Intel Xeon).", "pydefect, finite-size charge corrections, 14 runs: 2 to 4 s each on 4 vCPUs, summing to 33 s.", "Its runs, timed or not, include those on the perfect crystal, and the semilocal search for the defect's structures."]}}